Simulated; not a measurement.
{"formula": "La3ZnGaSe7", "space_group": "P6_3", "property": "point defect", "of": {"defect": "La on Ga's site"}, "method": {"name": "r²SCAN+rVV10 supercell at one k-point, searched from several starting structures in PBEsol, corrected for its size, and set against HSE06's band edges", "program": "VASP 6.6.1, with our DFT code for the band edges and the permittivity, and pydefect 0.10.1 for the correction", "known_error": "This sort of defect wasn't checked systematically, but donors' levels deeper than 0.1 eV were 0.4 eV from measured ones on average, and anion vacancies' 0.6 eV, and localised holes were up to 0.8 eV too deep; formation energies were 0.5 eV off for Schottky and Frenkel pairs, nearly all in halides, and a like calculation of neutral oxygen vacancies was 0.8 eV off."}, "notes": ["Charges from +2 to −2 were calculated, in a supercell of 48 atoms whose images lie 10.6 Å apart. There, at one mean-value k-point, away from Γ, VASP relaxed 17 defect structures with PBEsol, and then, with r²SCAN+rVV10, the best at each charge that the defect held. A relaxation stops, often at its first step in the second functional, once it is predicted to gain under 4 meV more in the first or 8 meV in the second, and that gain is counted. One that runs out of steps may have up to 50 meV left. The size correction (after Kumagai and Oba) uses a static permittivity of 15.5 to 16.6 by axis.", "Where La has a partly filled d or f shell, its levels are less sure, since r²SCAN misplaces such a shell. Much of the conduction-band bottom lies on La, whose 4f levels r²SCAN+rVV10 misplaces, so the defect's levels are less sure than usual.", "The remaining notes are on the crystal's structure and ground state.", "The gap in r²SCAN+rVV10 is typically 20 to 30% too narrow, by our tests."], "structure": {"cell": {"a": 10.616, "c": 6.366}, "sites": [["La", "6c", 0.1458, 0.3744, 0], ["Zn", "2a", 0, 0, 0.4359], ["Ga", "2b", "1/3", "2/3", 0.5872], ["Se", "2b", "1/3", "2/3", 0.2146], ["Se", "6c", 0.0934, 0.5736, 0.7328], ["Se", "6c", 0.1007, 0.2547, 0.4677]], "relaxed_in": "r²SCAN+rVV10", "starting_structure": "a guess, made by putting other elements into another crystal's structure, and relaxing or resizing it with learned potentials"}, "values": {"host_band_gap_eV": 2.45, "stable_charges": null, "transition_levels": [{"charges": "+1/0", "above_valence_band_eV": null, "below_conduction_band_eV": null}, {"charges": "0/-2", "above_valence_band_eV": 1.83, "below_conduction_band_eV": 0.62}], "formation_energy_with_fermi_level_at_valence_band_top_eV": {"+1": null, "0": 2.45, "-1": 4.32, "-2": 6.12}, "formation_energy_with_fermi_level_in_mid_gap_eV": null, "growth_for_these_energies": {"favours_the_defect": "most", "chemical_potentials_from_elements_at_0_K_eV": {"La": -4.34, "Ga": -0.32}, "in_equilibrium_with": ["solid La₂Se₃ (structure by analogy)", "solid ZnSe from the Materials Project"]}, "opposite_growth": {"chemical_potentials_from_elements_at_0_K_eV": {"La": -4.56, "Ga": -0.46}, "in_equilibrium_with": ["solid La₂Se₃ (structure by analogy)", "solid ZnGa₂Se₄ from the Materials Project"], "adds_to_formation_energy_eV": 0.07}, "unpaired_electrons": {"+1": 1, "0": 0, "-2": 0}, "capture_of_a_carrier": {"charge_before": -2, "captures": "hole", "zero_phonon_line_eV": 1.81, "relaxation_energy_eV": 0.46, "mean_phonon_energy_meV": 21, "huang_rhys_factor": 21.8, "classical_barrier_to_nonradiative_capture_eV": 0.97, "emission_peak_if_radiative_eV": 1.34, "emission_width_at_300_K_eV": 0.37}}, "ground_state": {"method": "r²SCAN+rVV10", "program": "our DFT code", "energy_above_hull_meV_per_atom": 0, "magnetic_order": "none"}, "notes_on_the_results": {"notes": ["Aligned by the mean electrostatic potential, HSE06's valence-band top lies 0.23 eV below r²SCAN+rVV10's, and its conduction-band bottom 0.21 eV above r²SCAN+rVV10's, whose gap is 2.01 eV with the supercell's settings. Unless it is said below, a deep level stays put while those edges move, so its depth changes by that edge's shift.", "The level (0/−2) takes more than one electron at once, but there the charge −1 lies 0.03 eV higher, so near that a negative U isn't shown.", "At a charge of 0, it has 4 Se at 2.71 to 2.81 Å, where Ga had 4 Se at 2.37 to 2.41 Å, and lies 0.3 Å off the site. At a charge of −2, it has 4 Se at 2.71 to 2.84 Å, where Ga had 4 Se at 2.37 to 2.41 Å, and lies 0.3 Å off the site. At a charge of +1 the defect has the localised hole. It is shared by two Se, which close from 3.44 to 2.89 Å and hold 32% and 27% of its orbital.", "At a charge of −2 the defect can capture a hole from the valence-band top, which frees 1.81 eV. The atoms then move, by 3.5 amu^½ Å in mass-weighted distance, and give 0.46 eV to phonons, so the emission peaks at 1.34 eV. Of that relaxation, 0.06 eV is the correction for the cell's size, mostly for the ions' polarisation beyond it. The motion and its forces are only those within the cell. By the forces that set off that motion, the phonons' mean energy is 21 meV, and so the Huang–Rhys factor is 22. That makes the band 0.23 eV wide at half its height in the cold, and 0.37 eV at 300 K. The two states' parabolas cross 0.97 eV up, which is the classical barrier to capture without light. Any error in HSE06's gap passes into these energies. This capture is at the level (−1/−2), 1.81 eV above the valence-band top and 0.65 eV below the conduction-band bottom. That isn't among the levels above, since the state at a charge of −1 misses being stable by 0.03 eV where it comes nearest. In that state, with one unpaired electron and 47% of the atoms' spin on two Zn, it has 4 Se at 2.71 to 2.82 Å, where Ga had 4 Se at 2.37 to 2.41 Å, and lies 0.3 Å off the site. Stiff modes rule the phonons' mean energy, so the Huang–Rhys factor is a lower bound. In our tests in GaN, this method's emission peaks were 0.15 to 0.9 eV too low.", "These further numbers aren't settled. A state at a charge of +2 isn't counted, since this method can't put a further, loosely held hole on the same footing as the trapped first one. If it is counted, then by r²SCAN+rVV10's own states, at +2, 0, −1 and −2, without the trapped one, (+2/0) lies 0.32 eV above the valence-band top.", "The charge +1 may not be stable, since r²SCAN's own state with two holes binds each more deeply, so its energy and levels aren't settled. That charge may be the lowest in mid-gap, so the energy there isn't settled.", "These numbers aren't settled, and are only for information. The charges that came out stable are +1, 0 and −2. With the Fermi level at the valence-band top, the formation energy came out at 2.15 eV at a charge of +1. A localised carrier's energy is from an orbital of the distorted cell without it, and moves with its band edge from r²SCAN to HSE06. Counted from the valence-band top, the runs put the level (+1/0) at 0.30 eV. In mid-gap the formation energy came out at 2.45 eV.", "By this method, the last two electrons at a charge of −2 leave the spin as it was, and this La's bonds about as long. So they may be a pair that the perfect crystal would trap too, which wasn't calculated, and that charge may not be the defect's own. An electron that might trap itself beside it wasn't sought. This La has its usual valence at a charge of 0, so at −2 the last electrons may be trapped on the host's atoms beside it. Only the nearest neighbours are listed, so longer bonds may be left out. HSE06 often makes so wide a gap too narrow, by a few tenths of an eV or, in the widest, by over 2 eV, so levels may lie further from one edge or both than is given, and one just inside the true gap may be missed. The edges' error also passes into the formation energies of charged states, and of those with a shallow or localised carrier."]}, "run_times": {"this_property": ["Our DFT code, r²SCAN single point (24 atoms, 36 k-points): 31 s on 4 vCPUs (AMD EPYC).", "Our DFT code, r²SCAN single point (24 atoms, 96 k-points): 16 s on 16 vCPUs (AMD EPYC).", "Our DFT code, r²SCAN single point with band energies, 2 runs (24 atoms, 36 k-points): 29 s (bands at 37 k-points) and 53 s (bands at 55 k-points) on 16 vCPUs (AMD EPYC).", "Our DFT code, r²SCAN single point with band energies, 2 runs (24 atoms): 40 s (36 k-points, bands at 6 k-points) and 63 s (45 k-points, bands at 4 k-points) on 4 vCPUs.", "Our DFT code, HSE06 single point with band energies (24 atoms, 36 k-points, bands at 3 k-points): 8.3 min on 32 vCPUs (Intel Xeon).", "Our DFT code, r²SCAN DFPT Γ-point phonons, permittivity and Born charges with their ground state (24 atoms, 45 k-points, further k-points of its own for the field's response): 7.8 min on 16 vCPUs (Intel Xeon).", "pydefect, finite-size charge corrections, 23 runs: 2 to 5 s each on 4 vCPUs (AMD EPYC), summing to 61 s.", "Its runs, timed or not, include those on the perfect crystal, and any on an element, but not those behind its hull of competing phases."]}}